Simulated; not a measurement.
{"formula": "NdCrOS2", "space_group": "C2/m", "property": "relaxed structure and formation energy", "method": {"name": "r²SCAN", "program": "our DFT code", "known_error": "On compounds of trivalent lanthanides with 4f in the core in our tests, it missed measured volumes by 1.5% and five formation enthalpies by 0.1 eV per atom on average. Its competing phases and elements may have used one too. Put on one zero, their energies agreed within 0.13 meV per atom in nine of ten, but about one magnetic run in fifty ended in another state."}, "notes": ["A learned potential took the relaxation's first steps, and DFT finished it. No distortion of lower symmetry was looked for, except any that an order of spins or orbitals brings, so the crystal may be unstable against one.", "The hull is built from a list of measured and predicted phases of these elements, in the same method. Most of those were relaxed by a learned potential and then loosely by DFT, which in a few left the potential's cell as it was.", "A label such as Cr1 counts that element's sites, in the structure's order.", "Our list of phases has no other structure of this formula, so none was compared.", "Nd is calculated as trivalent, with its 4f electrons held in the core, so their moment and levels are left out. Its PAW file is pslibrary's, regenerated with an added f projector that was set by agreement with VASP.", "Holding 4f in the core leaves false steps in formation energy from one lanthanide to the next. In our tests against measurement, and relative to La₂O₃, the sesquioxides in plain r²SCAN are bound too weakly by 0.4 eV for each Pr, 0.25 for Nd and 0.1 for Sm, and too strongly by up to 0.1 for Tb to Er and 0.2 for Tm. Gd's and Lu's, with 4f in the valence, are 0.15 and 0.2 too weak on that scale. The steps are smaller in alloys. The energy above the hull mostly cancels these steps. A frozen 4f shell overstates the lanthanides' contraction. In our r²SCAN tests against measured cells, insulators' volumes were typically 2% too large with Pr or Nd and 1 to 2% too small with Dy to Tm, against 0.5% too large with Y, La or Lu.", "r²SCAN can choose the wrong magnetic order, or give one to a crystal that really has none."], "caution": "Some of these results are doubtful; see the notes after them.", "values": {"formation_energy_eV_per_atom": -2.229, "energy_above_hull_meV_per_atom": 0, "band_gap_eV": 0.66, "gap_is_direct": false, "least_direct_gap_eV": 1.43, "density_g_per_cm3": 5.44, "volume_Å3_per_atom": 16.86, "magnetic_order_without_4f_moments": "ferromagnetic", "kind_of_order_is_decided_in_this_method": false, "net_moment_without_4f_moments_μB_per_formula_unit": 3.0, "dimensions_of_bonding": 3, "is_polar": false, "nearest_neighbours_Å": {"Cr–O": 1.96, "Nd–O": 2.33, "Cr–S": 2.43}, "neighbours": {"Nd": "3 O (2 at 2.33 and 1 at 2.41 Å) and 6 S at 2.96 to 3.21 Å [1 more S at 3.89 Å]", "Cr1": "6 S (4 at 2.43 and 2 at 2.45 Å) [CrS₆ octahedron, angles 81 to 99°]", "Cr2": "2 O at 1.96 Å (180° apart) and 4 S at 2.48 Å [CrO₂S₄ octahedron, angles 84 to 96°]", "O": "1 Cr at 1.96 Å and 3 Nd (2 at 2.33 and 1 at 2.41 Å)", "S1": "3 Cr (1 at 2.45 and 2 at 2.48 Å) and 3 Nd (2 at 3.15 and 1 at 3.21 Å)", "S2": "2 Cr at 2.43 Å (99° apart) and 3 Nd (1 at 2.96 and 2 at 3.01 Å)"}, "shortest_distances_of_other_pairs_Å": {"Nd–Cr": 3.47, "Nd–Nd": 3.69, "Cr–Cr": 3.69}, "lowest_mixture_of_other_formulas": [{"formula": "Cr2S3", "space_group": "R-3", "share_of_atoms": 0.5, "formation_energy_eV_per_atom": -1.044, "structure_is_from": "the Materials Project"}, {"formula": "Nd2O2S", "space_group": "P-3m1", "share_of_atoms": 0.5, "formation_energy_eV_per_atom": -3.376, "structure_is_from": "the Materials Project"}], "energy_above_that_mixture_meV_per_atom": -19}, "measured": ["Measured at an unlisted temperature: a = 11.430 Å, b = 3.670 Å, c = 7.890 Å and β = 90.20° (Wintenberger et al., Journal of Solid State Chemistry 70, 295, 1987; COD 1530999). The relaxed volume is 1.9% larger. In the measured cell, the relaxed fractional coordinates put every atom within 0.02 Å of its measured place.", "Measured: volume 16.55 Å³/atom (diffraction)."], "structure": {"cell": {"a": 11.519, "b": 3.694, "c": 7.926, "beta": 89.95}, "sites": [["Nd", "4i", 0.2345, 0, 0.707], ["Cr", "2a", 0, 0, 0], ["Cr", "2d", 0, 0.5, 0.5], ["O", "4i", 0.335, 0, 0.4401], ["S", "4i", 0.0438, 0, 0.3018], ["S", "4i", 0.3645, 0, 0.0296]], "relaxed_in": "r²SCAN", "before_relaxation": {"source": "a measured one from the Crystallography Open Database", "space_group": "C2/m", "cell": {"a": 11.43, "b": 3.67, "c": 7.89, "beta": 90.2}, "sites": [["Nd", "4i", 0.2342, 0, 0.7069], ["Cr", "2a", 0, 0, 0], ["Cr", "2d", 0, 0.5, 0.5], ["O", "4i", 0.334, 0, 0.439], ["S", "4i", 0.0444, 0, 0.3014], ["S", "4i", 0.3634, 0, 0.0303]]}}, "notes_on_the_results": {"notes": ["Through its 3 O and 6 S, Nd shares faces with 2 Nd and 2 Cr, edges with 4 Nd and 4 Cr, and corners with 4 Nd and 4 Cr. Through its 6 S, Cr1 shares faces with 2 Nd, edges with 4 Nd and 2 Cr, and corners with 4 Nd and 4 Cr (Cr–S–Cr 125°). Through its 2 O and 4 S, Cr2 shares faces with 2 Nd, edges with 4 Nd and 2 Cr, and corners with 4 Nd and 4 Cr (Cr–S–Cr 125°).", "The formation energy is relative to double hcp Nd, antiferromagnetic bcc Cr, O₂ molecules and orthorhombic S₈.", "The relaxed crystal is itself among the listed phases, one from the Materials Project, and the Materials Project or the COD lists a sample in its space group.", "The magnetic order is undecided, since the lowest states are too close to rank with confidence.", "The gap depends on the order: in r²SCAN and on the same k-points, another state, with opposed spins and no net moment, has a gap that is 0.07 eV wider.", "The band gap is indirect, from the zone-boundary point k = (0, 0, 0.5) to a point near k = (1, 0.37, 0.5). Both edges of the gap belong to the majority spin. The least direct gap within one spin lies at Γ. Here k is in the reciprocal axes of the conventional cell.", "Without a U, the gap in r²SCAN of a compound with moments on an open d shell can be several times too narrow."]}, "run_times": {"relaxation_and_ground_state": ["Our DFT code, r²SCAN single point, 8 runs (10 atoms): from 9 s (48 k-points, spin-polarised) to 14 s (108 k-points, spin-polarised, light settings) on 4 vCPUs (AMD EPYC), summing to 95 s.", "Our DFT code, r²SCAN single point, 11 runs (spin-polarised): from 9 s (20 atoms, 60 k-points, light settings) to 24 s (40 atoms, 32 k-points, light settings) on 16 vCPUs (AMD EPYC), summing to 2.6 min.", "Our DFT code, r²SCAN relaxation (10 atoms, 108 k-points, spin-polarised, 6 steps): 12 s on 16 vCPUs (AMD EPYC).", "Our DFT code, r²SCAN single point with band energies, 3 runs (10 atoms, 240 k-points, spin-polarised): from 11 s (bands at 15 k-points) to 21 s (bands at 238 k-points) on 16 vCPUs (AMD EPYC), summing to 44 s.", "Together these used 63 vCPU-minutes."]}}